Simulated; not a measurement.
{"material": "P6₃/mmc Ti(0001) on Pm-3m NdZn(111)", "family": "joints between two conductors", "design": {"substrate": "NdZn", "film": "Ti", "fit": 1}, "method": "One abrupt interface between two stoichiometric slabs in vacuum, at 0 K, with the film strained to the substrate. Indices are on the axes of each space group's standard setting. Each crystal was relaxed beforehand in r²SCAN+rVV10 in VASP. The learned potential PET-MAD ranked its faces and endings, and with D3 chose the arrangement, and but for magnetic metals and some other magnets set the film's thinning and inner displacements and each slab's far face, which DFT holds as they are. r²SCAN+rVV10 in our DFT code (PAW, 480 eV, dipole correction) relaxed up to 6 Å on each side of the interface, and the same atoms of each slab alone, for up to three pairs of endings. The values are those of the pair with the highest work of separation less the cost of its two cuts, which is the potential's less what the bare slabs gain in DFT.", "check_against_measurements": {"summary": "The works were compared with published values for 30 pairs. The 6 pairs of solid elements, whose values rest on estimated surface energies, were 0.27 J/m² off (root mean square), but the 24 of a metal on a carbide, nitride or boride, mostly measured as liquid drops and then raised by 28% (the median by which the solid metals' calculated surface energies exceed their liquids' measured surface tensions), were 1.3 J/m² too high on average, and their differences hardly beat predicting none (1.15 against 1.26 J/m²). The work functions of 41 faces, nearly all of elements, were 0.31 eV off, and 0.11 eV too low on average. Works between other compounds, and the distance, are unchecked. About a fifth of the library was added after this comparison: most of its magnets, ordered alloys and semimetals, every crystal of over 24 atoms, and those with Pr, Nd or a noble gas.", "properties": {"work of separation": {"bar": "missed, with an error in a change of 1.18 J/m², against a bar of 0.45 and 1.44 for predicting no change", "least_change_taken_as_resolved": "1.45 J/m²"}, "contact potential": {"bar": "missed, with an error in a change of 0.41 eV, against a bar of 0.30 and 0.82 for predicting no change", "least_change_taken_as_resolved": "0.45 eV"}}}, "warnings": ["The 4f electrons of Nd are held in the core, as for a trivalent atom, by pslibrary's PAW files with an added f projector that was set by agreement with VASP.", "Nothing tests how far the two crystals would react in time, or whether this interface could be grown. Other faces, endings or oxygen contents can give very different values."], "caution": "Some of these results are doubtful; see the notes after them.", "substrate": {"formula": "NdZn", "space_group": "Pm-3m", "lattice_lengths_A": [3.652, 3.652, 3.652], "face": "(111)", "cells_in_the_ending": 1, "outer_planes_before_relaxing": "Zn, Nd at 1.1 Å, Zn at 2.1 Å", "on_the_relaxed_bare_face": "each element's outermost atom lies at a depth of 0.0 Å for Zn and 0.7 Å for Nd", "bare_work_function_eV": 3.71}, "film": {"formula": "Ti", "space_group": "P6_3/mmc", "lattice_lengths_A": [2.93, 2.93, 4.638], "face": "(0001)", "cells_in_the_ending": 1, "outer_planes_before_relaxing": "Ti, Ti at 2.3 Å", "note": "The lattice lengths are the unstrained crystal's, and the bare levels the strained film's.", "bare_work_function_eV": 4.6}, "fit": "3 cells of Ti(0001) on 1 of NdZn(111), with [01-10] along [10-1], in 23.1 Å² and 27 atoms; the film is strained by +1.8% and +1.8% in the plane and −1.1% along its normal", "values": {"work_of_separation_J_per_m2": 2.84, "shortest_distance_across_A": 2.71, "contact_potential_eV": 0.9}, "standard_errors": {"work_of_separation_J_per_m2": 0.11, "contact_potential_eV": 0.61, "shortest_distance_across_A": 0.06}, "definitions": {"work_of_separation_J_per_m2": "The energy to part the interface into two relaxed slabs, with the film still strained.", "shortest_distance_across_A": "The shortest distance between an atom of the substrate and one of the film.", "contact_potential_eV": "The film's work function less the substrate's, on the bare faces that join.", "standard_errors": "Rough allowances for tied endings, a field in a slab, charge in r²SCAN's bands or a semimetal's gap on the k-mesh. They aren't statistical, and leave out the method's own error."}, "search": ["the learned potential PET-MAD, with D3's dispersion, relaxed 32 placings of 2 pairs of endings, and has a work of separation of 2.91 J/m² for this one", "NdZn ends, before relaxing and in one cell of its face, in Zn, Nd at 1.1 Å, Zn at 2.1 Å", "Ti ends, before relaxing and in one cell of its face, in Ti, Ti at 2.3 Å", "the potential has no spin, and was given La in place of Nd"], "other_endings": ["in the same DFT with NdZn ending in Nd, Zn at 1.1 Å, Nd at 2.1 Å, which ranks 0.23 J/m² behind: contact potential +2.11 eV and work of separation 2.63 J/m², with a bare work function of 2.49 eV for NdZn and Ti–Zn nearest across (its joined cell's furthest atom, of Nd, moved 0.49 Å)", "another pair of endings ties with the first, in this ranking or in the potential's alone, so its values could have come first"], "bonding": "shortest distance across 2.71 Å (Ti–Zn, the film's atom first); contacts within 1.17 times their covalent radii and 0.7 Å of both atoms' shortest: Ti–Zn 26.0 per nm² at 2.71–2.90 Å", "structure": {"cell_A": [[5.165, 0.0, 0.0], [-2.582, 4.473, 0.0], [0.0, 0.0, 35.84]], "symbols": "Nd Zn Nd Zn Nd Zn Nd Zn Nd Zn Nd Zn Ti Ti Ti Ti Ti Ti Ti Ti Ti Ti Ti Ti Ti Ti Ti", "substrate_atoms": 12, "positions_from_the_learned_potential_A": [[2.57, 4.46, 6.58], [-0.01, 2.97, 7.55], [2.57, 1.48, 8.67], [2.58, 4.47, 9.67], [-0.0, 2.98, 10.83], [2.58, 1.49, 11.93], [-0.0, 0.0, 12.98], [0.01, 2.97, 14.02], [2.6, 1.47, 15.07], [-2.53, 4.44, 17.9], [0.04, 2.95, 17.24], [2.62, 1.48, 18.16], [-0.77, 4.46, 29.26], [0.1, 2.97, 27.12], [-0.76, 4.46, 24.78], [0.09, 2.97, 22.46], [1.76, 0.02, 20.23], [-0.77, 1.48, 29.26], [-2.48, 4.46, 27.12], [-0.76, 1.48, 24.78], [-2.49, 4.46, 22.49], [-0.78, 1.43, 20.23], [1.82, 2.97, 29.26], [2.68, 1.48, 27.12], [1.82, 2.97, 24.78], [2.68, 1.48, 22.48], [1.86, 3.0, 20.24]], "relaxed_positions_A": [[2.57, 4.46, 6.58], [-0.01, 2.97, 7.55], [2.57, 1.48, 8.67], [2.58, 4.47, 9.67], [-0.0, 2.98, 10.83], [2.58, 1.49, 11.93], [0.0, 0.0, 12.98], [0.01, 2.97, 13.95], [2.6, 1.48, 15.0], [-2.52, 4.44, 17.85], [0.05, 2.95, 17.2], [2.64, 1.47, 18.07], [-0.79, 4.45, 29.18], [0.07, 2.96, 27.03], [-0.79, 4.45, 24.7], [0.07, 2.96, 22.36], [1.76, 0.04, 20.19], [-0.79, 1.46, 29.18], [-2.51, 4.45, 27.03], [-0.79, 1.47, 24.7], [-2.5, 4.46, 22.43], [-0.81, 1.42, 20.2], [1.79, 2.95, 29.18], [2.66, 1.47, 27.03], [1.8, 2.96, 24.7], [2.67, 1.47, 22.42], [1.87, 2.97, 20.2]], "largest_force_eV_per_A": 0.027}, "notes_on_the_results": {"warnings": ["The joined cell has rearranged, moving an atom of Zn in NdZn by 1.7 Å, and another search could end elsewhere."]}, "run_times": ["structure search with the learned potential PET-MAD and D3 (27 atoms): 91 s on 16 vCPUs (AMD EPYC).", "r²SCAN+rVV10 relaxation of a slab in our DFT code, 5 runs (12 to 27 atoms): 19 to 151 s each on 16 vCPUs (Intel Xeon).", "r²SCAN+rVV10 single point of a slab in our DFT code, 5 runs (12 to 27 atoms): 23 to 123 s each on 16 vCPUs (Intel Xeon)."]}